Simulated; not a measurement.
{"formula": "CuAuIn2Te4", "space_group": "I-42m", "property": "lattice thermal conductivity", "of": {"temperature_K": 600}, "method": {"name": "the phonons' Boltzmann equation with three-phonon, four-phonon and isotope scattering but none by electrons, and wave-like tunnelling between branches, on forces from r²SCAN+rVV10", "program": "The DFT code, phono3py 4.13 and FourPhonon 1.3, with our own scripts for the force constants", "known_error": "In our tests near 300 K, some in PBEsol, crystals that were too anharmonic for this method or had imaginary modes came out at 0.3 to 4 times the measured value."}, "notes": ["Cu and Au are ordered here on sites with like surroundings, over which a real sample may mix them at random. The conductivity is the ordered model's. Scattering by disorder is left out, so the disordered alloy's may be several times lower, above all where it mixes unlike masses.", "The supercells' electrons are smeared by 0.2 eV, which weakens any anomaly that comes from the Fermi surface.", "Wavevectors q are in the reciprocal axes of the conventional cell.", "The values leave out spin–orbit coupling.", "The remaining notes are on the crystal's structure and ground state.", "r²SCAN+rVV10 puts Cu's and Ag's filled d levels too high, so such a compound's gap is typically 0.6 to 1.1 eV too narrow, and can close."], "caution": "Some of these results are doubtful; see the notes after them.", "structure": {"cell": {"a": 6.31, "c": 12.548}, "sites": [["Cu", "2a", 0, 0, 0], ["Au", "2b", 0, 0, 0.5], ["In", "4d", 0, 0.5, 0.25], ["Te", "8i", 0.2387, 0.2387, 0.1129]], "relaxed_in": "r²SCAN+rVV10", "starting_structure": "a calculated one from the Alexandria database"}, "values": {"conductivity_W_per_m_K": null}, "ground_state": {"method": "r²SCAN+rVV10", "program": "dft", "energy_above_hull_meV_per_atom": 25, "magnetic_order": "none"}, "notes_on_the_results": {"notes": ["The conductivity isn't settled, since in displacements as large as thermal motion's at 600 K the cubic forces are 32.9% of the harmonic ones, and we trust force constants of the lattice at rest only up to 30%. The fitted force constants give no imaginary phonon.", "Its phonons' widths are on average 13.6% of their frequencies, where we trust this perturbation theory only up to 8%. Without four-phonon scattering, whose calculated rates are unsure once they are so high, the mean width would be 7.4%. The solution itself came to 0.44 W/(m K), as a mean over directions. That and the figures below may be far off, and count as no values. In our tests, crystals that were too anharmonic mostly came out at 0.4 to 0.9 times their measured conductivities, but CuI at 4 times. The force constants were fitted to the forces in 140 randomly displaced supercells, without the long-range forces of Born charges, which need a gap.", "By direction, the solution came to 0.47 W/(m K) in the plane of a and b, and 0.40 along c.", "In r²SCAN+rVV10 the crystal has no gap, or one of under 0.1 eV. Heat that electrons carry, which is most of a good metal's, is left out, and so is their scattering of phonons. In our test, InAs, InSb and black phosphorus, whose calculated gaps are under 0.1 eV, came within 13% of their measured conductivities. Cu, TiC and θ-TaN came within 15% of the lattice's part in published calculations that have that scattering, but W was 4 times as high. Al was about 2 to 3.5 times as high as published even without it. TiN, HfN, TaC and NbC, which were checked for their high values, were 4 to 9 times as high as published lattice parts.", "The heat capacity is 1.32 MJ/(m³ K). In displacements as large as classical thermal motion's, the cubic forces are 33% of the harmonic ones. The strongest bonds set that figure, which says little of a loosely held atom. Over all the modes, most of which carry little heat, the phonons' widths are on average 13.6% of their frequencies, and would be 7.4% without four-phonon scattering. Four-phonon collisions make 46% of the scattering of those that carry the heat.", "Half of the heat is carried by phonons below 40 cm⁻¹, and nine tenths below 71, in a spectrum that reaches 189. Half is carried by free paths of over 4.9 nm, in modes that hold 1.1% of the heat capacity. Half is carried by phonons that are faster than 1.6 km/s, and half by those that live longer than 3.0 ps. These medians follow whichever modes still carry the heat, so more scattering can raise them.", "By frequency, in steps of 10 cm⁻¹ from zero, the shares of the heat are 21, 12, 6, 11, 17, 13, 8, 6 and 1%, with 5% above 90. By branch, counted from the lowest at each wavevector, the first 6 carry 18, 17, 5, 6, 6 and 11%, and the other 18 together 37%.", "These are the 8 modes with the largest shares of the heat on this mesh of 1,210 wavevectors, each with its number of equivalent wavevectors, its frequency, speed and lifetime, and their joint share: branch 1 at q = (1/11, 0, 0), ×4, 9 cm⁻¹, 1.7 km/s, 59 ps, 5.7%; branch 2 at q = (1/11, 0, 0), ×4, 9 cm⁻¹, 1.8 km/s, 40 ps, 4.4%; branch 1 at q = (1/11, 0, 1/5), ×8, 9 cm⁻¹, 1.2 km/s, 43 ps, 3.7%; branch 1 at q = (0, 0, 1/5), ×2, 10 cm⁻¹, 1.7 km/s, 46 ps, 2.5%; branch 2 at q = (0, 0, 1/5), ×2, 10 cm⁻¹, 1.7 km/s, 46 ps, 2.5%; branch 2 at q = (1/11, 0, 1/5), ×8, 13 cm⁻¹, 1.7 km/s, 13 ps, 2.3%; branch 1 at q = (1/11, 1/11, 0), ×4, 8 cm⁻¹, 1.1 km/s, 55 ps, 2.0%; branch 3 at q = (1/11, 0, 0), ×4, 15 cm⁻¹, 3.0 km/s, 5.8 ps, 1.7%. The modes nearest Γ also stand for the longer waves that the mesh misses, so their shares, and those of the lowest frequencies, depend on the mesh. The four-phonon rates are sampled at random, so the lifetime and share of a mode that is scattered mostly that way can be far off.", "It would be 86% higher without four-phonon scattering, the same with one isotope of each element, and the same by relaxation times, which treat every collision as resisting the flow. Tunnelling between modes gives 33% of it, or 0.14 W/(m K), which is left out of the shares of the heat above. Our own correction for the longest sound waves, which phono3py's mesh samples poorly, gives 8% of the conductivity. In grains of 100 nm, whose walls scatter every phonon, it is 0.40 W/(m K), or 91% as much. That includes 0.14 W/(m K) of tunnelling, which was calculated again with the walls' scattering added to the modes' widths. Of the heat in those grains, tunnelling aside, half is carried below 44 cm⁻¹ and nine tenths below 74, and the lowest three branches carry 31%. With tunnelling, the conductivity within such a grain is 0.42 W/(m K) along a, 0.42 along b and 0.35 along c. Tunnelling isn't calculated again for the mean values without four-phonon scattering and with one isotope of each element, but is held at 0.14 W/(m K).", "By the fitted force constants, the lowest optical mode at Γ is 27 cm⁻¹, moving the atoms mostly along c, with 61% of its kinetic energy on Au, 23% on Te and 14% on Cu; and the lowest mode of the waves that double the cell, at the zone-boundary point q = (0, 0, 1), is 17 cm⁻¹, moving the atoms mostly along c, with 72% of its kinetic energy on Au and 20% on Te. Under 40 cm⁻¹ the fit can be off by tens of cm⁻¹, and can hide a weak instability. A mode can be low because its atoms are heavy, so these shares needn't show which atom is held most loosely.", "At 600 K its phonons are strongly damped. Heat then also shifts their frequencies, which is left out, and can change the value by a third or more.", "A separate calculation of its harmonic spectrum, by frozen waves, found no imaginary mode at its own wavevectors."]}, "run_times": {"this_property": ["Drawing of randomly displaced supercells: 1 s on 4 vCPUs (AMD EPYC).", "r²SCAN+rVV10 single point, 144 runs: from 13 s (24 atoms, 36 k-points) to 1.8 min (40 atoms, 18 k-points) on 16 vCPUs, summing to 85 min.", "phono3py and FourPhonon, phonon Boltzmann transport with three-phonon scattering and randomly sampled four-phonon processes, after a fit of force constants to given forces (8 atoms, 1,210 three-phonon q-points): 2.8 min on 16 vCPUs (Intel Xeon).", "Together these used 24 vCPU-hours."]}}